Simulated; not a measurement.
{"series": "Ta between the atoms in different crystals, at a charge of +2, as a scatterer of heat", "what_changes": "the host, in order of its own conductivity", "about": "These values are gathered from the members' own records, and the series may have further members that aren't given here. A pair of members is compared in the methods that have both. The methods disagree on it if two put it in opposite orders, each by more than any stated margin, and it's otherwise too close to tell if one is within that margin. Signs are counted likewise. A percentage is null where the mean size is within the margin. Agreement between methods doesn't show that they're right.", "quantities": [{"quantity": "the thermal resistivity that 1e20 defects per cm³ add at 300 K, in m K/kW", "methods_and_checks": ["Each value is from VASP's force constants in that method, our T-matrix for one defect, and phono3py's Boltzmann equation, with our own sum over the three lowest branches. HSE06 and PBEsol take part of their force constants from r²SCAN, so the three aren't independent. Scattering by free carriers is left out, and for dopants that give them the measured added resistivity is typically four times r²SCAN's. For other impurities r²SCAN's is typically off by a factor of 1.6, either way. Both missed our pass mark of 1.5. Defects nearly always lower the conductivity, so the tally of signs says little here."], "members": [{"member": "GaAs", "r²SCAN": 22.6, "HSE06": 21.2, "PBEsol": 24.0}, {"member": "Si", "r²SCAN": 16.4, "HSE06": 16.1, "PBEsol": 18.6}], "agreement": {"all methods": {"on_each_member's_sign": {"agree": 2, "disagree": 0}, "on_each_pair's_order": {"agree": 1, "disagree": 0}}, "HSE06 against r²SCAN": {"on_each_member's_sign": {"agree": 2, "disagree": 0}, "on_each_pair's_order": {"agree": 1, "disagree": 0}, "mean_difference": -0.85, "mean_absolute_difference_as_percent_of_the_mean_size": 4.4, "mean_absolute_difference_in_changes_between_members_as_percent_of_their_mean_size": 17.7}, "PBEsol against r²SCAN": {"on_each_member's_sign": {"agree": 2, "disagree": 0}, "on_each_pair's_order": {"agree": 1, "disagree": 0}, "mean_difference": 1.8, "mean_absolute_difference_as_percent_of_the_mean_size": 9.2, "mean_absolute_difference_in_changes_between_members_as_percent_of_their_mean_size": 12.9}}}, {"quantity": "the fall in the conductivity, as a mean over directions, at 300 K with 1e20 defects per cm³, in per cent", "methods_and_checks": ["Each value is from VASP's force constants in that method, our T-matrix for one defect, and phono3py's Boltzmann equation, with our own sum over the three lowest branches. HSE06 and PBEsol take part of their force constants from r²SCAN, so the three aren't independent. Scattering by free carriers is left out, and for dopants that give them the measured added resistivity is typically four times r²SCAN's. For other impurities r²SCAN's is typically off by a factor of 1.6, either way. Both missed our pass mark of 1.5. Defects nearly always lower the conductivity, so the tally of signs says little here."], "members": [{"member": "GaAs", "r²SCAN": 49.4, "HSE06": 49.9, "PBEsol": 47.0}, {"member": "Si", "r²SCAN": 72.3, "HSE06": 72.9, "PBEsol": 70.3}], "agreement": {"margin": 1.0, "all methods": {"on_each_member's_sign": {"agree": 2, "disagree": 0}, "on_each_pair's_order": {"agree": 1, "disagree": 0}}, "HSE06 against r²SCAN": {"on_each_member's_sign": {"agree": 2, "disagree": 0}, "on_each_pair's_order": {"agree": 1, "disagree": 0}, "mean_difference": 0.55, "mean_absolute_difference_as_percent_of_the_mean_size": 0.9, "mean_absolute_difference_in_changes_between_members_as_percent_of_their_mean_size": 0.4}, "PBEsol against r²SCAN": {"on_each_member's_sign": {"agree": 2, "disagree": 0}, "on_each_pair's_order": {"agree": 1, "disagree": 0}, "mean_difference": -2.2, "mean_absolute_difference_as_percent_of_the_mean_size": 3.6, "mean_absolute_difference_in_changes_between_members_as_percent_of_their_mean_size": 1.7}}}]}